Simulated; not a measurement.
{"formula": "Ni2VSn", "space_group": "Fm-3m", "property": "relaxed structure and ground state", "method": {"name": "optB88-vdW", "program": "VASP 6.6.1", "in_general": "The crystal is relaxed with density functional theory in VASP, a plane-wave PAW code, using optB88-vdW, a nonlocal van der Waals functional, with spin. DFT starts from a learned potential's guess (PET-MAD or PET-OMat) where that lies near the starting structure, and from the starting structure too where the guess goes far. A few collinear magnetic orders are tried wherever a moment survives, and the relaxation keeps the starting symmetry unless such an order lowers it. All this is at 0 K, for perfectly ordered crystals, without zero-point energy, spin–orbit coupling or a Hubbard U. VASP gives the energies, forces and stresses, and our own optimiser moves the atoms and the cell, with the stress corrected for the finite cutoff.", "caveats": ["This functional's exchange is a GGA's, which makes a magnetic insulator's gap far too narrow, or closes it. In our test rev-vdW-DF2 gave NiCl₂ 1.0 eV, where HSE06 gave 4.2."]}, "notes": ["This functional's exchange is a GGA's, which makes a magnetic insulator's gap far too narrow, or closes it. In our test rev-vdW-DF2 gave NiCl₂ 1.0 eV, where HSE06 gave 4.2."], "structure": {"cell": {"a": 6.045}, "sites": [["Ni", "8c", 0.25, 0.25, 0.25], ["V", "4a", 0, 0, 0], ["Sn", "4b", 0.5, 0.5, 0.5]], "relaxed_in": "optB88-vdW", "starting_structure": "a measured one from the Crystallography Open Database", "before_relaxation": {"space_group": "Fm-3m", "cell": {"a": 6.035}, "sites": [["Ni", "8c", 0.25, 0.25, 0.25], ["V", "4a", 0, 0, 0], ["Sn", "4b", 0.5, 0.5, 0.5]]}}, "values": {"volume_Å3_per_atom": 13.81, "density_g_per_cm3": 8.63, "formation_energy_eV_per_atom": -0.1, "band_gap_eV": 0.0, "magnetic_order": "antiferromagnetic", "net_spin_moment_μB_per_formula_unit": 0.0, "largest_atomic_spin_moment_μB": 1.09}, "measured": ["Measured at an unlisted temperature: a = 6.035 Å (Dopovidi Akademii Nauk Ukrains'koi RSR, page 1606, 1963; COD 1522212). The relaxed volume is 0.5% larger."], "notes_on_the_results": {"notes": ["Relaxed Ni₂VSn: space group Fm-3m, 4 atoms in the primitive cell, 13.81 Å³ per atom, 8.63 g/cm³", "Neighbours: Ni has 4 V at 2.62 Å, 4 Sn at 2.62 Å and 6 Ni at 3.02 Å. V has 8 Ni at 2.62 Å and 6 Sn at 3.02 Å. Sn has 8 Ni at 2.62 Å and 6 V at 3.02 Å.", "Formation energy: −0.100 eV per atom, from ferromagnetic fcc Ni (space group Fm-3m), bcc V (space group Im-3m) and grey Sn (space group Fd-3m).", "Magnetism: antiferromagnetic, with no net moment. Spins are opposed in half of the V–V pairs at 4.27 Å and in all at 6.05 Å. The spins form alternating (111) layers, 3.5 Å apart. The moments within atomic spheres, whose radii are about 0.4 of each atom's shortest bond and so grow with it, are Ni ±0.05, V ±1.09 μB.", "This is the lowest state found from eight collinear starts. On the structure relaxed from parallel spins, rougher runs with fewer k-points give the states these energies in meV per V, by the share of V–V pairs that are opposed: this order (half at 4.27 Å), −18.0; 2/3 at 4.27 Å (0.8 μB on V), −0.7; no moments, 0; parallel (0.7 μB on V), +8.8. With each relaxed and with the full k-points, this state lies 23 meV per V below the state without moments.", "This order strains the crystal by up to 0.4% and shifts atoms by up to 0.03 Å, which is averaged out in the structure above.", "Band gap (optB88-vdW): none, so it is a metal. The density of states at the Fermi level, averaged over about 0.1 eV, is 1.16 per eV per atom."]}, "run_times": {"this_calculation": ["VASP, optB88-vdW single point, 11 runs: from 19 s (4 atoms, 432 k-points, light settings) to 15 min (8 atoms, 1,372 k-points, spin-polarised) on 16 vCPUs, summing to 29 min.", "The learned potential PET-OMat, finite-difference Hessian to precondition DFT's relaxation, 7 runs: from 7 s to 11 s (both of those: 4 atoms) on 4 vCPUs, summing to 58 s.", "VASP, optB88-vdW relaxation, 7 runs: from 2.6 min (4 atoms, 2,000 k-points, 3 steps) to 8.4 min (8 atoms, 196 k-points, spin-polarised, 3 steps) on 16 vCPUs, summing to 36 min.", "VASP, optB88-vdW single point with band energies (8 atoms, 1,372 k-points, bands at 150 k-points, spin-polarised): 18 min on 16 vCPUs (AMD EPYC).", "Together these used 22 vCPU-hours."]}}